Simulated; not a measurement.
{"formula": "VMo2", "space_group": "Cmcm", "property": "electric field gradients and quadrupole couplings", "method": {"name": "r²SCAN", "program": "dft", "known_error": "In our tests on 74 crystals, 83 quadrupole couplings of various elements lay typically 10% from the measured ones, and within 25% four times in five, though small ones can be far off."}, "notes": ["The gradients are for atoms at rest. Vzz is the tensor's principal value of largest size. A coupling is the size of eQVzz/h, for the isotope's tabulated quadrupole moment Q (Stone, IAEA, INDC(NDS)-0833, 2021). A site's number counts its element's sites in the structure's order."], "caution": "Some of these results are doubtful; see the notes after them.", "values": {"sites": {"V": {"Vzz_1e21_V_per_m2": 0.12, "asymmetry": 0.44, "Vzz_axis": "along c", "isotope": "51V", "quadrupole_coupling_size_MHz": 0.157, "highest_NQR_line_MHz": 0.033}, "Mo1": {"Vzz_1e21_V_per_m2": -0.62, "asymmetry": 0.32, "isotope": "95Mo", "quadrupole_coupling_size_MHz": 0.33, "highest_NQR_line_MHz": 0.097}, "Mo2": {"Vzz_1e21_V_per_m2": null}}}, "structure": {"cell": {"a": 4.358, "b": 9.273, "c": 4.392}, "sites": [["V", "4c", 0, 0.0826, 0.25], ["Mo", "4c", 0, 0.4168, 0.25], ["Mo", "4c", 0, 0.7515, 0.25]], "relaxed_in": "r²SCAN", "starting_structure": "a calculated one from the Alexandria database"}, "ground_state": {"method": "r²SCAN", "program": "dft", "energy_above_hull_meV_per_atom": 13, "magnetic_order": "none"}, "notes_on_the_results": {"notes": ["In 10²¹ V/m², Vzz comes out as +0.18 (asymmetry 0.84) at Mo2. That isn't given as a value, since it changes much with the k-points.", "At V, a coarser mesh of k-points changes the gradient by 32%.", "By Löwdin's projections, V's d orbitals hold 3.88 electrons, and dxy + dx²−y² − (dxz + dyz)/2 − dz² is −0.02, with z along the axis of Vzz. These counts move charge from anions to cations, so they compare only between sites with like neighbours, and to about 0.03 electron. A positive imbalance makes Vzz more positive, but uneven p orbitals, which aren't counted, often outweigh it.", "At Mo1, a coarser mesh of k-points may change the gradient by up to a quarter, or by 0.04 × 10²¹ V/m² where it is small.", "Where the asymmetry is near 1, Vzz's sign and axis say little.", "The remaining notes are on the crystal's structure and ground state.", "The crystal lies 13 meV per atom above another structure of this formula, one from Alexandria in space group I4/mmm."]}, "run_times": {"this_property": ["r²SCAN single point with electric field gradients (6 atoms, 4,500 k-points): 17 s on 16 vCPUs (AMD EPYC).", "r²SCAN single point with electric field gradients (6 atoms, 2,160 k-points): 33 s on 4 vCPUs (AMD EPYC).", "r²SCAN single point (6 atoms, 972 k-points): 25 s on 4 vCPUs (AMD EPYC).", "Together these used 8.4 vCPU-minutes."]}}